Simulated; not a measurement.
{"formula": "Dy2BiO2", "space_group": "I4/mmm", "property": "plasma frequency and Fermi velocity", "method": {"name": "r²SCAN", "program": "Our DFT code and BoltzTraP2 26.3.1", "known_error": "In our tests on 28 metals, its plasma frequencies missed the measured ones by 13% in the median and were mostly too high, most of all in the magnets Fe and FeSn, at 1.7 and 2.6 times the measured."}, "notes": ["BoltzTraP2 interpolated the bands from 1223 irreducible k-points. The sums over the Fermi surface are at 300 K, without spin–orbit coupling. The plasma frequency is Drude's, unscreened. All electrons are taken to have one mean free path λ, which isn't calculated. Correlations that make electrons heavier are left out.", "The remaining notes are on the crystal's structure and ground state.", "Dy is calculated as trivalent, with its 4f electrons held in the core, so their moment and levels are left out. Its PAW file is pslibrary's, regenerated with an added f projector that was set by agreement with VASP.", "The ground state's values with spin–orbit coupling are our DFT code's without it, plus the changes that VASP finds in r²SCAN, since our DFT code can't add it with our PAW files that hold 4f electrons in the core."], "values": {"plasma_frequency_eV": 4.82, "rms_fermi_velocity_1e5_m_per_s": 12.4, "resistivity_times_mean_free_path_1e-16_ohm_m2": 26.2, "lowest_plasma_frequency_eV": 0.28, "highest_plasma_frequency_eV": 5.9, "resistivity_times_mean_free_path_along_best_axis_1e-16_ohm_m2": 17.5, "resistivity_times_mean_free_path_along_worst_axis_1e-16_ohm_m2": null}, "structure": {"cell": {"a": 3.857, "c": 13.461}, "sites": [["Dy", "4e", 0, 0, 0.3319], ["Bi", "2a", 0, 0, 0], ["O", "4d", 0, 0.5, 0.25]], "relaxed_in": "r²SCAN", "starting_structure": "a calculated one from the Materials Project"}, "ground_state": {"method": "r²SCAN", "program": "our DFT code", "energy_above_hull_meV_per_atom": 0, "magnetic_order_without_4f_moments": "none"}, "notes_on_the_results": {"notes": ["The plasma frequency is 5.90 eV in the ab plane and 0.28 along c, with a root mean square of 4.82.", "The resistivity times λ is 17.5 × 10⁻¹⁶ Ω m² in the ab plane and 6900 along c, with a harmonic mean of 26.2. A product of over 999 isn't given as a value, since it is only rough, and the k-mesh's noise can make it far too low."]}, "run_times": {"this_property": ["Our DFT code, r²SCAN single point with band energies, 5 runs (5 atoms, 400 k-points): from 9 s (bands at 87 k-points) to 16 s (bands at 320 k-points) on 4 vCPUs (AMD EPYC), summing to 68 s.", "Our DFT code, r²SCAN single point with band energies, 2 runs (5 atoms, 400 k-points): 7 s (bands at 525 k-points) and 9 s (bands at 1,223 k-points) on 16 vCPUs (AMD EPYC).", "BoltzTraP2, band interpolation and Boltzmann transport, 4 runs (5 atoms, 2 bands): from 4 s (210 irreducible k-points) to 15 s (1,223 irreducible k-points) on 4 vCPUs (AMD EPYC), summing to 31 s.", "Together these used 11 vCPU-minutes."]}}